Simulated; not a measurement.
{"formula": "HfFe4Zn", "space_group": "F-43m", "property": "orbital make-up of the electronic states", "method": {"name": "r²SCAN, with Löwdin's projections of the states", "program": "our DFT code", "known_error": "In our tests on 61 crystals, our DFT code and VASP agreed within 0.05 eV on a centre and 1 point on a share nine times in ten, but another choice of orbitals often changes a share by 10 to 60% of itself, and typically moves a centre by 0.1 eV, or by 0.3 for an early metal's d and 0.7 for a metal's p."}, "notes": ["Our DFT code projects the states on free atoms' orbitals, made orthogonal by Löwdin's method, and our own script averages over energy, so counts and shares are approximate.", "A shell's centre is the mean energy of the middle 80% of its filled states, over all its element's atoms, and its marks are the means around their 10% and 90% points. Its count includes its share of the bonds, so a formally empty shell has one too.", "In our tests against measurement (in arXiv:1505.05245 and arXiv:2007.11150), r²SCAN put the d states of Zn and Cd 1.6 to 3.2 eV too high.", "Energies are from the Fermi level, and states are counted down to −12 eV, or −17 for Hf 5d and Zn 3d. A shell may have gaps between its marks, so its centre is a mean and needn't be a level. Weight in a distant band can pull a mark far out, and the centre too.", "Densities of states are of both spins, and are converged to about 5%, except beside narrow peaks and in dips. Those at the Fermi level are averaged over about 0.1 eV, so beside a steep edge they take in its tail.", "The rest of the states lies in shells that aren't named, such as most elements' outer s, or in no orbital, as between the atoms. Most metals' empty p shells aren't projected on, so their neighbours' counts and shares take in part of that weight.", "These states are calculated without spin–orbit coupling, which would split Hf 5d.", "The remaining notes are on the crystal's structure and ground state.", "r²SCAN puts the magnetic metals Cr, Fe and Co too low in energy beside many of their compounds, so one that has been made can seem unstable, most of all where that element is among its competing phases.", "r²SCAN can give a metal moments that are too large, or that the real one lacks, and can choose the wrong order."], "values": {"filled_shells": {"Hf 5d": {"electrons_per_atom": 3.4, "centre_eV": -2.47, "lower_mark_eV": -5.2, "upper_mark_eV": -0.6}, "Fe 3d": {"electrons_per_atom": 6.8, "centre_eV": -2.42, "lower_mark_eV": -4.3, "upper_mark_eV": -0.8}, "Zn 3d": {"electrons_per_atom": 9.9, "centre_eV": -7.26, "lower_mark_eV": -7.3, "upper_mark_eV": -7.1}}, "states_at_the_fermi_level_per_eV_per_atom": 1.26, "mean_states_per_eV_per_atom_in_ranges_from_the_fermi_level": {"−1.5 to 0 eV": 1.08, "−0.3 to 0 eV": 0.69, "0 to 0.3 eV": 0.92, "0 to 1.5 eV": 0.62}, "shares_at_the_fermi_level_percent": {"Fe 3d": 69, "Hf 5d": 14, "Zn 3d": 1, "the rest": 16}, "states_at_the_fermi_level_per_eV_per_atom_of_its_element": {"Hf 5d": 1.09, "Fe 3d": 1.31, "Zn 3d": 0.045}}, "structure": {"cell": {"a": 6.882}, "sites": [["Hf", "4a", 0, 0, 0], ["Fe", "16e", 0.6255, 0.6255, 0.6255], ["Zn", "4c", 0.25, 0.25, 0.25]], "relaxed_in": "r²SCAN", "starting_structure": "a calculated one from the Alexandria database"}, "ground_state": {"method": "r²SCAN", "program": "our DFT code", "energy_above_hull_meV_per_atom": 86, "magnetic_order": "ferrimagnetic"}, "notes_on_the_results": {"notes": ["Within 1.5 eV of the Fermi level the density of states, per eV and atom and averaged over about 0.1 eV, is highest (2.01) at −1.25 eV. Within 1.5 eV of the Fermi level it is lowest (0.37) at +0.60 eV."]}, "run_times": {"this_property": ["Our DFT code, r²SCAN single point with density of states (6 atoms, 9×9×9 k-mesh, 17×17×17 k-mesh for the density of states, spin-polarised): 76 s on 4 vCPUs (AMD EPYC)."]}}